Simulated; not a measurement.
{"material": "VNi₂ on AlN(0001)", "family": "contacts to nitride semiconductors", "design": {"semiconductor": "AlN", "face": "(0001)", "contact": "VNi2"}, "name": "VNi₂ on AlN(0001)", "semiconductor": "AlN", "semiconductor_face": "(0001)", "contact": "VNi2", "contact_structure": "relaxed from COD 1523674", "contact_space_group": "Immm", "spin": "none, so any magnetic order is left out", "terminating_element": null, "segregated_element": null, "method": "Periodic cells of alternating semiconductor and contact, each with two interfaces and its own orientation of the contact, which takes the strain. The learned potential PET-MAD chose each cell's endings and arrangement. Our DFT code then relaxed all but the semiconductor's middle in r²SCAN (PAW, 480 eV). A barrier joins r²SCAN's Fermi level to the bulk's HSE06 band edges through the electrostatic potential in that middle, with spin–orbit coupling in the valence edge. It is the named face's, and the interface energy is the mean of that face's and the opposite one's. The interface energy is against the bulk semiconductor and the strained contact, whose strain energy is the learned potential's, at the chemical potentials given, which are in the middle of any range that is left free, and against the pure element for any added atoms. That with no reservoir has each cell at the potentials that favour it least, of those that the two crystals allow. A relaxation has settled once its forces are under 0.12 eV/Å and the next step promises under 0.03 eV, or once they are under 0.35 eV/Å and two steps have gained under 0.03 eV.", "check_against_measurements": {"summary": "This method failed its comparison with measurements on such contacts. Against published electron barriers of 13 contacts on GaN and AlN, it was 1.16 eV off (root mean square), though studies of n-type and p-type layers differ by more than that among themselves. Within one study, the difference between two contacts was 1.00 eV off, which is worse than the 0.42 eV of predicting none. AlGaN₂, BN, most compounds and interface energies are unchecked. That comparison came before the search was made to favour stoichiometric faces, and a rerun of most of its cases was still worse than predicting none. The calculated gaps of GaN and AlN are 3.15 and 5.61 eV, against a measured 3.43 (Liu et al., MRS Proceedings) and 6.02 (Physical Review B 82, 075208, 2010). So these values are this method's, and aren't known to be a real contact's.", "properties": {}}, "notes": ["with one cell, the barrier is that of the arrangement found, and another search could give a different one", "on this polar face the barrier is rough, as the potential's slope in the semiconductor's middle is followed in a straight line to the face", "every interface is clean and at 0 K; the search lets the outer 3 to 4 Å of each crystal mix, which for a reactive metal can take up most or all of the contact, as that may be only 11 Å thick", "the search is short and can miss the lowest arrangement, and the barriers have no image lowering or band bending", "the k-mesh is shifted to leave out the zone's centre, so states at a band's very edge aren't sampled; a negative barrier means that the Fermi level lies in the band, and its size is rough", "VASP supplied the band edges' small steps from the k-mesh to the true extrema, and the spin–orbit shift", "in choosing the cells, any more or less N than a stoichiometric face has was priced at whichever end of the semiconductor's range of chemical potentials favours it least", "the search could add or remove outer atoms, so the element that meets the contact needn't be the one that usually ends this face"], "electron_barrier_eV": 3.19, "hole_barrier_eV": 2.42, "hse06_band_gap_eV": 5.61, "interface_energy_J_per_m2": 2.61, "interface_energy_with_no_reservoir_J_per_m2": 2.71, "values_are": "means over the cells", "cells_without_a_result": 0, "barrier_standard_error_eV": 0.27, "barrier_standard_error_is": "from the 0.27 eV by which such a contact's cells usually scatter", "chemical_potentials_against_the_elements_eV": {"Al": -1.63, "N": -1.63, "V": -0.34, "Ni": -0.17}, "cells": [{"contact_face": "(001)", "contact_strains_percent": [-0.1, -5.4], "area_angstrom2": 66.8, "formula": "Al72N72Ni57V31", "electron_barrier_eV": 3.19, "hole_barrier_eV": 2.42, "interface_energy_J_per_m2": 2.61, "rough_electron_barrier_at_the_opposite_face_eV": 2.16, "k_mesh": [4, 4, 1], "largest_force_eV_per_angstrom": 0.058, "relaxation_settled": true, "thickest_mixed_layer_angstrom": 0.0, "contact_atoms": 88, "contact_atoms_over_3.6_angstrom_from_the_semiconductors": 61, "structure_from_the_learned_potential": {"lattice_angstrom": [[-1.553, 8.069, 0.0], [-7.765, -2.69, 0.0], [1.718, -0.723, 37.4]], "species": ["Ni", "Ni", "Ni", "Ni", "Ni", "Ni", "Ni", "Ni", "Ni", "Ni", "Ni", "Ni", "Ni", "Ni", "Ni", "Ni", "V", "V", "V", "V", "V", "V", "V", "N", "N", "N", "N", "N", "N", "N", "N", "Al", "Al", "Al", "Al", "Al", "Al", "Al", "Al", "N", "N", "N", "N", "N", "N", "N", "N", "Al", "Al", "Al", "Al", "Al", "Al", "Al", "Al", "N", "N", "N", "N", "N", "N", "N", "N", "Al", "Al", "Al", "Al", "Al", "Al", "Al", "Al", "N", "N", "N", "N", "N", "N", "N", "N", "Al", "Al", "Al", "Al", "Al", "Al", "Al", "Al", "N", "N", "N", "N", "N", "N", "N", "N", "Al", "Al", "Al", "Al", "Al", "Al", "Al", "Al", "N", "N", "N", "N", "N", "N", "N", "N", "Al", "Al", "Al", "Al", "Al", "Al", "Al", "Al", "N", "N", "N", "N", "N", "N", "N", "N", "Al", "Al", "Al", "Al", "Al", "Al", "Al", "Al", "N", "N", "N", "N", "N", "N", "N", "N", "Al", "Al", "Al", "Al", "Al", "Al", "Al", "Al", "N", "N", "N", "N", "N", "N", "N", "N", "Al", "Al", "Al", "Al", "Al", "Al", "Al", "Al", "Ni", "Ni", "Ni", "Ni", "Ni", "Ni", "Ni", "Ni", "Ni", "V", "V", "V", "V", "V", "V", "V", "V", "Ni", "Ni", "Ni", "Ni", "Ni", "Ni", "Ni", "Ni", "Ni", "Ni", "Ni", "Ni", "Ni", "Ni", "Ni", "Ni", "V", "V", "V", "V", "V", "V", "V", "V", "Ni", "Ni", "Ni", "Ni", "Ni", "Ni", "Ni", "Ni", "Ni", "Ni", "Ni", "Ni", "Ni", "Ni", "Ni", "Ni", "V", "V", "V", "V", "V", "V", "V", "V"], "cartesian_positions_angstrom": [[-5.636, 0.598, -14.697], [-1.803, 1.962, -14.676], [-2.419, -0.366, -14.665], [-5.109, 2.972, -14.658], [-4.572, 5.342, -14.606], [-8.404, 3.954, -14.568], [-6.237, -1.78, -14.584], [-1.203, 4.295, -14.514], [-7.539, -0.134, -13.385], [-3.753, 1.382, -13.348], [-3.194, 3.757, -13.333], [-2.644, 6.094, -13.318], [-4.322, -1.062, -13.314], [-6.986, 2.206, -13.282], [-6.472, 4.568, -13.282], [-0.475, 0.31, -13.282], [-1.691, 2.419, -12.272], [-5.72, 0.457, -12.206], [-2.508, -0.104, -12.135], [-5.029, 3.026, -12.085], [-8.492, 3.721, -12.075], [-4.475, 5.436, -11.988], [-6.198, -2.071, -11.911], [-6.157, -0.03, -10.335], [-1.561, 2.676, -10.339], [-9.177, 5.331, -10.308], [-7.861, 2.759, -10.295], [-6.189, 5.413, -10.275], [-3.233, 5.369, -10.248], [-3.004, -0.007, -10.251], [-4.739, 2.684, -10.208], [-1.63, 4.491, -9.745], [-7.758, -0.921, -9.734], [-3.127, 1.799, -9.704], [-6.33, 1.8, -9.691], [-4.579, -0.886, -9.66], [-3.007, 7.139, -9.653], [-7.689, 4.477, -9.556], [-4.71, 4.468, -9.542], [-7.763, -0.9, -7.84], [-1.569, 4.477, -7.83], [-3.115, 1.796, -7.815], [-6.245, 1.782, -7.81], [-4.644, -0.886, -7.783], [-3.075, 7.174, -7.779], [-7.741, 4.486, -7.714], [-4.675, 4.475, -7.705], [-1.557, 2.691, -7.2], [-6.217, -0.004, -7.186], [-3.087, 0.007, -7.175], [-7.787, 2.675, -7.163], [-3.097, 5.375, -7.161], [-4.677, 2.665, -7.164], [-7.754, -2.678, -7.157], [-6.207, 5.399, -7.117], [-6.215, -0.003, -5.297], [-7.77, 2.682, -5.282], [-3.101, 0.001, -5.29], [-4.663, 2.677, -5.282], [-6.21, 5.387, -5.253], [0.001, 0.007, -5.279], [-1.553, 2.688, -5.305], [-3.101, 5.379, -5.28], [-7.767, -0.894, -4.672], [-1.555, 4.477, -4.67], [-4.658, -0.889, -4.667], [-6.217, 1.788, -4.67], [-7.766, 4.481, -4.669], [-3.104, 7.173, -4.671], [-3.104, 1.792, -4.675], [-4.656, 4.478, -4.671], [-7.765, -0.897, -2.781], [-1.553, 4.483, -2.781], [-4.659, -0.897, -2.781], [-6.212, 1.793, -2.781], [-7.765, 4.483, -2.781], [-3.106, 7.173, -2.781], [-3.106, 1.793, -2.781], [-4.659, 4.483, -2.781], [-6.212, 0.0, -2.193], [-7.765, 2.69, -2.193], [-3.106, 0.0, -2.193], [-4.659, 2.69, -2.193], [-6.212, 5.38, -2.193], [0.0, 0.0, -2.193], [-1.553, 2.69, -2.193], [-3.106, 5.38, -2.193], [-6.212, 0.0, -0.294], [-7.765, 2.69, -0.294], [-3.106, 0.0, -0.294], [-4.659, 2.69, -0.294], [-6.212, 5.38, -0.294], [0.0, 0.0, -0.294], [-1.553, 2.69, -0.294], [-3.106, 5.38, -0.294], [-7.765, -0.897, 0.294], [-1.553, 4.483, 0.294], [-4.659, -0.897, 0.294], [-6.212, 1.793, 0.294], [-7.765, 4.483, 0.294], [-3.106, 7.173, 0.294], [-3.106, 1.793, 0.294], [-4.659, 4.483, 0.294], [-7.765, -0.897, 2.193], [-1.553, 4.483, 2.193], [-4.659, -0.897, 2.193], [-6.212, 1.793, 2.193], [-7.765, 4.483, 2.193], [-3.106, 7.173, 2.193], [-3.106, 1.793, 2.193], [-4.659, 4.483, 2.193], [-6.212, 0.0, 2.781], [-7.765, 2.69, 2.781], [-3.106, 0.0, 2.781], [-4.659, 2.69, 2.781], [-6.212, 5.38, 2.781], [0.0, 0.0, 2.781], [-1.553, 2.69, 2.781], [-3.106, 5.38, 2.781], [-6.21, -0.0, 4.69], [-7.767, 2.691, 4.683], [-3.106, 0.0, 4.688], [-4.66, 2.691, 4.685], [-6.211, 5.38, 4.68], [0.002, 0.0, 4.686], [-1.554, 2.691, 4.692], [-3.108, 5.379, 4.685], [-7.763, -0.897, 5.265], [-1.554, 4.489, 5.266], [-4.657, -0.902, 5.268], [-6.214, 1.797, 5.262], [-7.759, 4.484, 5.263], [-3.104, 7.172, 5.261], [-3.111, 1.794, 5.266], [-4.663, 4.484, 5.266], [-7.751, 4.486, 7.171], [-6.219, 1.802, 7.169], [-3.099, 7.172, 7.169], [-4.668, 4.485, 7.178], [-4.651, -0.905, 7.184], [-1.556, 4.494, 7.181], [-7.759, -0.896, 7.182], [-3.115, 1.795, 7.183], [-1.555, 2.697, 7.721], [-6.199, 0.014, 7.728], [-9.304, 5.367, 7.735], [-3.095, -0.006, 7.738], [-3.123, 5.381, 7.748], [-4.675, 2.698, 7.753], [-7.765, 2.704, 7.757], [-6.212, 5.374, 7.78], [-1.557, 2.696, 9.625], [-6.179, 0.021, 9.64], [-9.288, 5.36, 9.65], [-3.08, -0.013, 9.662], [-3.154, 5.385, 9.668], [-4.694, 2.689, 9.674], [-7.781, 2.715, 9.68], [-6.211, 5.373, 9.738], [-7.711, -0.905, 10.155], [-3.151, 1.774, 10.21], [-1.576, 4.54, 10.235], [-4.649, -0.88, 10.254], [-3.084, 7.176, 10.288], [-6.241, 1.8, 10.322], [-4.662, 4.445, 10.387], [-7.77, 4.478, 10.397], [-1.498, 2.69, 11.692], [-6.185, 5.619, 12.35], [-6.563, 3.187, 12.496], [-2.847, 4.593, 12.502], [-4.128, -0.041, 12.512], [-7.113, 0.787, 12.518], [-2.18, 6.893, 12.553], [-7.673, -1.574, 12.557], [-3.62, 2.31, 12.598], [-2.028, 0.625, 13.642], [-8.57, 2.465, 13.688], [-4.199, 6.388, 13.676], [-7.977, 4.806, 13.793], [-4.777, 4.03, 13.808], [-5.877, -0.859, 13.857], [-5.373, 1.569, 13.922], [-1.463, 2.892, 13.925], [-2.215, 6.944, 15.042], [-2.827, 4.626, 15.062], [-7.834, -1.492, 15.093], [-3.949, -0.098, 15.1], [-6.086, 5.604, 15.111], [-6.679, 3.232, 15.129], [-3.417, 2.259, 15.132], [-7.265, 0.865, 15.149], [-1.459, 2.915, 16.403], [-4.741, 3.923, 16.367], [-5.33, 1.562, 16.406], [-8.638, 2.572, 16.325], [-4.149, 6.284, 16.326], [-8.039, 4.924, 16.345], [-2.017, 0.566, 16.319], [-5.899, -0.788, 16.366], [-2.806, 4.599, 17.639], [-6.094, 5.602, 17.643], [-6.697, 3.25, 17.661], [-2.213, 6.949, 17.618], [-3.952, -0.117, 17.639], [-7.844, -1.458, 17.632], [-3.388, 2.237, 17.668], [-7.279, 0.898, 17.674], [-1.448, 2.911, 18.952], [-4.75, 3.923, 18.937], [-5.334, 1.569, 18.949], [-8.636, 2.576, 18.938], [-4.153, 6.275, 18.92], [-8.04, 4.931, 18.927], [-2.014, 0.557, 18.913], [-5.903, -0.784, 18.923], [-2.808, 4.595, 20.213], [-6.105, 5.6, 20.206], [-6.697, 3.247, 20.222], [-2.205, 6.945, 20.194], [-3.964, -0.11, 20.177], [-7.835, -1.458, 20.186], [-3.397, 2.244, 20.204], [-7.27, 0.898, 20.226], [-4.164, 6.27, 21.452], [-5.896, -0.786, 21.467], [-8.033, 4.923, 21.509], [-2.013, 0.574, 21.424], [-5.339, 1.561, 21.515], [-1.445, 2.931, 21.49], [-4.763, 3.917, 21.487], [-8.63, 2.565, 21.528]]}, "structure_relaxed_in_r2scan": {"lattice_angstrom": [[-1.553, 8.069, 0.0], [-7.765, -2.69, 0.0], [1.701, -0.73, 37.456]], "species": ["Ni", "Ni", "Ni", "Ni", "Ni", "Ni", "Ni", "Ni", "Ni", "Ni", "Ni", "Ni", "Ni", "Ni", "Ni", "Ni", "V", "V", "V", "V", "V", "V", "V", "N", "N", "N", "N", "N", "N", "N", "N", "Al", "Al", "Al", "Al", "Al", "Al", "Al", "Al", "N", "N", "N", "N", "N", "N", "N", "N", "Al", "Al", "Al", "Al", "Al", "Al", "Al", "Al", "N", "N", "N", "N", "N", "N", "N", "N", "Al", "Al", "Al", "Al", "Al", "Al", "Al", "Al", "N", "N", "N", "N", "N", "N", "N", "N", "Al", "Al", "Al", "Al", "Al", "Al", "Al", "Al", "N", "N", "N", "N", "N", "N", "N", "N", "Al", "Al", "Al", "Al", "Al", "Al", "Al", "Al", "N", "N", "N", "N", "N", "N", "N", "N", "Al", "Al", "Al", "Al", "Al", "Al", "Al", "Al", "N", "N", "N", "N", "N", "N", "N", "N", "Al", "Al", "Al", "Al", "Al", "Al", "Al", "Al", "N", "N", "N", "N", "N", "N", "N", "N", "Al", "Al", "Al", "Al", "Al", "Al", "Al", "Al", "N", "N", "N", "N", "N", "N", "N", "N", "Al", "Al", "Al", "Al", "Al", "Al", "Al", "Al", "Ni", "Ni", "Ni", "Ni", "Ni", "Ni", "Ni", "Ni", "Ni", "V", "V", "V", "V", "V", "V", "V", "V", "Ni", "Ni", "Ni", "Ni", "Ni", "Ni", "Ni", "Ni", "Ni", "Ni", "Ni", "Ni", "Ni", "Ni", "Ni", "Ni", "V", "V", "V", "V", "V", "V", "V", "V", "Ni", "Ni", "Ni", "Ni", "Ni", "Ni", "Ni", "Ni", "Ni", "Ni", "Ni", "Ni", "Ni", "Ni", "Ni", "Ni", "V", "V", "V", "V", "V", "V", "V", "V"], "cartesian_positions_angstrom": [[-5.621, 0.594, -14.7], [-1.79, 1.959, -14.651], [-2.386, -0.364, -14.653], [-5.076, 2.981, -14.674], [-4.531, 5.347, -14.638], [-8.366, 3.945, -14.585], [-6.197, -1.785, -14.576], [-1.19, 4.306, -14.518], [-7.533, -0.144, -13.409], [-3.766, 1.384, -13.362], [-3.198, 3.788, -13.341], [-2.626, 6.107, -13.328], [-4.27, -1.07, -13.31], [-6.944, 2.187, -13.321], [-6.415, 4.558, -13.304], [-0.399, 0.267, -13.276], [-1.694, 2.458, -12.255], [-5.732, 0.396, -12.204], [-2.496, -0.03, -12.139], [-4.984, 2.998, -12.057], [-8.378, 3.651, -12.107], [-4.44, 5.426, -11.966], [-6.12, -2.106, -11.855], [-6.152, -0.025, -10.309], [-1.561, 2.691, -10.318], [-9.186, 5.357, -10.241], [-7.868, 2.761, -10.262], [-6.204, 5.412, -10.239], [-3.245, 5.369, -10.216], [-2.987, -0.006, -10.248], [-4.735, 2.685, -10.181], [-1.637, 4.501, -9.746], [-7.758, -0.909, -9.732], [-3.122, 1.797, -9.712], [-6.333, 1.797, -9.707], [-4.568, -0.879, -9.667], [-2.993, 7.144, -9.657], [-7.711, 4.478, -9.544], [-4.72, 4.468, -9.536], [-7.766, -0.89, -7.81], [-1.572, 4.48, -7.807], [-3.114, 1.795, -7.798], [-6.245, 1.784, -7.796], [-4.642, -0.885, -7.767], [-3.078, 7.174, -7.758], [-7.743, 4.486, -7.685], [-4.679, 4.475, -7.686], [-1.558, 2.694, -7.202], [-6.216, -0.0, -7.191], [-3.085, 0.008, -7.179], [-7.786, 2.673, -7.166], [-3.1, 5.377, -7.167], [-4.678, 2.663, -7.172], [-7.757, -2.673, -7.164], [-6.208, 5.402, -7.119], [-6.214, -0.002, -5.287], [-7.771, 2.682, -5.27], [-3.101, 0.002, -5.28], [-4.665, 2.678, -5.275], [-6.21, 5.39, -5.242], [-0.001, 0.009, -5.27], [-1.555, 2.69, -5.293], [-3.102, 5.38, -5.27], [-7.767, -0.892, -4.679], [-1.556, 4.478, -4.676], [-4.658, -0.887, -4.673], [-6.217, 1.788, -4.677], [-7.768, 4.483, -4.678], [-3.104, 7.174, -4.678], [-3.104, 1.793, -4.681], [-4.657, 4.479, -4.679], [-7.765, -0.897, -2.781], [-1.553, 4.483, -2.781], [-4.659, -0.897, -2.781], [-6.212, 1.793, -2.781], [-7.765, 4.483, -2.781], [-3.106, 7.173, -2.781], [-3.106, 1.793, -2.781], [-4.659, 4.483, -2.781], [-6.212, 0.0, -2.193], [-7.765, 2.69, -2.193], [-3.106, 0.0, -2.193], [-4.659, 2.69, -2.193], [-6.212, 5.38, -2.193], [0.0, 0.0, -2.193], [-1.553, 2.69, -2.193], [-3.106, 5.38, -2.193], [-6.212, 0.0, -0.294], [-7.765, 2.69, -0.294], [-3.106, 0.0, -0.294], [-4.659, 2.69, -0.294], [-6.212, 5.38, -0.294], [0.0, 0.0, -0.294], [-1.553, 2.69, -0.294], [-3.106, 5.38, -0.294], [-7.765, -0.897, 0.294], [-1.553, 4.483, 0.294], [-4.659, -0.897, 0.294], [-6.212, 1.793, 0.294], [-7.765, 4.483, 0.294], [-3.106, 7.173, 0.294], [-3.106, 1.793, 0.294], [-4.659, 4.483, 0.294], [-7.765, -0.897, 2.193], [-1.553, 4.483, 2.193], [-4.659, -0.897, 2.193], [-6.212, 1.793, 2.193], [-7.765, 4.483, 2.193], [-3.106, 7.173, 2.193], [-3.106, 1.793, 2.193], [-4.659, 4.483, 2.193], [-6.212, 0.0, 2.781], [-7.765, 2.69, 2.781], [-3.106, 0.0, 2.781], [-4.659, 2.69, 2.781], [-6.212, 5.38, 2.781], [0.0, 0.0, 2.781], [-1.553, 2.69, 2.781], [-3.106, 5.38, 2.781], [-6.211, -0.001, 4.68], [-7.769, 2.692, 4.675], [-3.107, 0.002, 4.679], [-4.661, 2.691, 4.676], [-6.212, 5.381, 4.673], [0.0, 0.001, 4.676], [-1.555, 2.69, 4.682], [-3.11, 5.38, 4.677], [-7.765, -0.898, 5.274], [-1.557, 4.488, 5.274], [-4.657, -0.9, 5.275], [-6.216, 1.796, 5.268], [-7.762, 4.486, 5.27], [-3.106, 7.174, 5.271], [-3.111, 1.794, 5.276], [-4.664, 4.484, 5.275], [-7.757, 4.489, 7.163], [-6.221, 1.8, 7.16], [-3.102, 7.172, 7.166], [-4.672, 4.484, 7.171], [-4.652, -0.904, 7.175], [-1.563, 4.492, 7.173], [-7.763, -0.899, 7.175], [-3.116, 1.794, 7.177], [-1.557, 2.695, 7.745], [-6.201, 0.011, 7.747], [-9.309, 5.366, 7.766], [-3.098, -0.006, 7.766], [-3.128, 5.381, 7.769], [-4.676, 2.696, 7.772], [-7.768, 2.703, 7.764], [-6.215, 5.375, 7.795], [-1.555, 2.696, 9.629], [-6.18, 0.016, 9.636], [-9.293, 5.361, 9.665], [-3.082, -0.01, 9.667], [-3.159, 5.387, 9.666], [-4.695, 2.685, 9.67], [-7.786, 2.715, 9.655], [-6.216, 5.374, 9.719], [-7.712, -0.9, 10.188], [-3.145, 1.777, 10.236], [-1.577, 4.548, 10.24], [-4.651, -0.886, 10.285], [-3.094, 7.172, 10.337], [-6.251, 1.802, 10.331], [-4.67, 4.444, 10.392], [-7.765, 4.47, 10.396], [-1.485, 2.732, 11.735], [-6.128, 5.6, 12.432], [-6.557, 3.198, 12.521], [-2.879, 4.604, 12.516], [-4.114, -0.071, 12.542], [-7.102, 0.804, 12.529], [-2.164, 6.909, 12.592], [-7.67, -1.553, 12.59], [-3.603, 2.295, 12.625], [-2.023, 0.618, 13.68], [-8.564, 2.464, 13.671], [-4.165, 6.395, 13.712], [-7.964, 4.814, 13.841], [-4.764, 3.985, 13.848], [-5.866, -0.848, 13.87], [-5.363, 1.549, 13.951], [-1.458, 2.879, 13.918], [-2.205, 6.943, 15.088], [-2.807, 4.615, 15.09], [-7.833, -1.493, 15.131], [-3.929, -0.11, 15.136], [-6.065, 5.599, 15.131], [-6.677, 3.224, 15.152], [-3.399, 2.253, 15.168], [-7.271, 0.862, 15.173], [-1.451, 2.908, 16.442], [-4.732, 3.916, 16.399], [-5.322, 1.553, 16.433], [-8.628, 2.57, 16.361], [-4.133, 6.273, 16.375], [-8.025, 4.917, 16.385], [-2.005, 0.553, 16.367], [-5.889, -0.798, 16.387], [-2.794, 4.584, 17.676], [-6.084, 5.601, 17.681], [-6.683, 3.243, 17.693], [-2.2, 6.941, 17.659], [-3.946, -0.123, 17.677], [-7.832, -1.46, 17.673], [-3.38, 2.227, 17.705], [-7.267, 0.89, 17.698], [-1.433, 2.901, 18.995], [-4.743, 3.922, 18.982], [-5.328, 1.567, 18.988], [-8.62, 2.566, 18.971], [-4.142, 6.267, 18.966], [-8.026, 4.923, 18.971], [-2.001, 0.548, 18.958], [-5.896, -0.79, 18.964], [-2.791, 4.586, 20.249], [-6.097, 5.598, 20.25], [-6.687, 3.244, 20.26], [-2.188, 6.935, 20.232], [-3.958, -0.117, 20.213], [-7.824, -1.469, 20.235], [-3.385, 2.238, 20.233], [-7.26, 0.892, 20.259], [-4.15, 6.274, 21.496], [-5.897, -0.79, 21.521], [-8.018, 4.924, 21.575], [-2.013, 0.564, 21.466], [-5.325, 1.55, 21.551], [-1.426, 2.912, 21.535], [-4.744, 3.912, 21.521], [-8.617, 2.564, 21.56]]}}], "notes_on_the_results": {"notes": ["the search could add or remove atoms at the chemical potentials given, as if from a reservoir, and the interface energy includes what that gained; had the two crystals been their only source, with pure elements left over, the same cells would give 2.71 J/m², or less if those elements reacted in turn"]}, "run_times": ["structure search with the learned potential PET-MAD, 6 runs (111 to 255 atoms): 916 to 1,956 s each on 16 vCPUs (AMD EPYC).", "r²SCAN relaxation in our DFT code (232 atoms): 813 s on 16 vCPUs (Intel Xeon).", "r²SCAN single point in our DFT code (232 atoms): 10,301 s on 16 vCPUs (Intel Xeon)."]}